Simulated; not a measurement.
{"kind": "a ferroelectric domain wall in a random alloy", "material": "Al₀.₇₅₀In₀.₂₅₀N", "phase": "wurtzite (P6₃mc), whose non-polar parent has flat hexagonal layers. That phase is assumed, and needn't be the stable one, nor switch in practice", "condition": "on its own relaxed lattice", "wall": "180° wall on (10-10), the zigzag inversion boundary IDB*", "method": "Plane-wave PAW DFT at 0 K, with no applied field and no zero-point energy, in the DFT code, whose builds are named with the runs below. The main method is r²SCAN+rVV10, on whose forces the structures were relaxed. The periodic cell has 216 sites and two walls, and is 25 Å long. It holds one random arrangement (number 1), with the guests spread evenly over the planes, and its lattice is the single domain's, relaxed in the host's shape. The wall's energy is the mean of four walls, from two cells in which the domains have changed places, so that the alloy's local preference for either domain cancels. One wall was then put at four places, 2.8 Å apart, which climbing elastic bands join, with the wall held flat, so that all the rows of atoms in one plane reverse together. A wall that moves row by row meets lower barriers. The learned potential PET-MAD proposed starts and steps. It relaxed 6 shaken copies of each single domain, 11 of each place of the wall and several starting paths for each band, and DFT tried the lowest. A copy of a single domain in which a row had reversed wasn't counted, though in a rich alloy one can be lower. The values in r²SCAN, PBEsol, LDA and HSE06 are single points on the main method's structures, stretched as each one's lattice of the pure host is, which tend to agree better than separate relaxations would. In a rich alloy the pure host's stretch leaves the other methods under stress. The DFT code's energies are on a shifted 2×2×1 k-mesh, at a cutoff of 540 eV (510 in HSE06). Its search for lower electronic states was on for each of those points, which were closed shells, without spin.", "numerical_checks": "One arrangement in a small cell is only a sample. Along one series of AlScN the wall's energy strayed from a smooth trend by up to about 20%. Barriers hold only for the cell that is named, since in AlN eight lone defects' effects on one changed by 100% of their mean size, on average, in a cell of twice the area.", "series": ["The 180° wall on (10-10), the zigzag inversion boundary IDB*, in AlN alloyed with In, in arrangement 1, changing the share of its Al that is replaced", "The 180° wall on (10-10), the zigzag inversion boundary IDB*, in AlN with about 25% of its Al replaced, in arrangement 1, changing the guests"], "lab_check": "No measured barrier or binding energy was found, nor any directly measured wall energy, so those are unchecked. The main method met five of six marks on walls' structure and gap, which were set beforehand. At GaN's (10-10) wall one domain's Ga layers lie 7.5 pm along c from the other's N layers, against a measured 8 ± 1 (7% less), and the wall expands by 4.7 pm, against 0 ± 4, which is the miss (1.7% of the planes' spacing; Labat et al., doi:10.1021/acsnano.5b03857). That plane is lower than (11-20), as is seen. The gap there is unchanged within 0.4%, where luminescence suggests a fall of 0.55% (arXiv:1607.04036). That met its mark only barely, so small changes of a gap shouldn't be trusted. In GaN with 31% Sc, the steps between facing columns are 2% larger for the metals, and 15% smaller for N, than those imaged in a film that its authors modelled at that share (arXiv:2312.08645).", "wall_energy_mJ_per_m2": {"r²SCAN+rVV10": 241, "r²SCAN": 228, "PBEsol": 234, "LDA": 250, "HSE06": 227}, "mean_barrier_of_the_three_steps_in_both_directions_mJ_per_m2": {"r²SCAN+rVV10": 556, "r²SCAN": 554, "PBEsol": 513, "LDA": 540, "HSE06": 553}, "agreement": "The methods agree on the sign of the wall's energy, and span 9% of the largest value. The methods agree on the sign of the mean barrier to one step of the wall, and span 8% of the largest value.", "frame": "The wall lies in the xy plane, with the domain A above it and B below, and a step moves it upwards, so that B grows. From the non-polar parent, A's cations are shifted against its anions towards +x, and B's towards −x, and at a 90° wall both towards +z as well. A row is a line of atoms along x.", "steps": [{"band": 1, "cations_in_the_rows_that_reverse": {"Al": 9, "In": 3}, "barrier_upwards_and_downwards_eV": {"r²SCAN+rVV10": [3.339, 3.788], "r²SCAN": [3.345, 3.787], "PBEsol": [3.088, 3.481], "LDA": [3.205, 3.599], "HSE06": [3.343, 3.766]}}, {"band": 2, "cations_in_the_rows_that_reverse": {"Al": 9, "In": 3}, "barrier_upwards_and_downwards_eV": {"r²SCAN+rVV10": [3.643, 3.527], "r²SCAN": [3.639, 3.522], "PBEsol": [3.38, 3.28], "LDA": [3.496, 3.395], "HSE06": [3.617, 3.501]}}, {"band": 3, "cations_in_the_rows_that_reverse": {"Al": 9, "In": 3}, "barrier_upwards_and_downwards_eV": {"r²SCAN+rVV10": [3.343, 3.059], "r²SCAN": [3.329, 3.051], "PBEsol": [3.097, 2.864], "LDA": [3.205, 2.97], "HSE06": [3.296, 3.024]}}], "in_r²SCAN+rVV10": {"lattice_Å": {"a": 3.207, "c": 5.162}, "shift_between_the_domains_as_a_share_of_the_pure_host's": 1.049, "wall's_area_in_the_cell_Å2": 99.3, "pure_host's_wall_energy_mJ_per_m2": 257, "bonds_and_charges": {"about": "An ion's neighbours are the counter-ions within 1.27 times the mean of its three shortest bonds.", "in_a_single_domain": {"Al": {"ions_by_number_of_neighbours": {"4": 81}, "shortest_mean_longest_bond_Å": [1.834, 1.906, 1.978], "least_and_most_Bader_charge": [2.49, 2.5]}, "N": {"least_and_most_Bader_charge": [-2.49, -1.81]}, "In": {"ions_by_number_of_neighbours": {"4": 27}, "shortest_mean_longest_bond_Å": [2.083, 2.122, 2.184], "least_and_most_Bader_charge": [1.53, 1.57]}}, "within_2.9_Å_of_the_walls": {"Al": {"ions_by_number_of_neighbours": {"4": 36}, "shortest_mean_longest_bond_Å": [1.837, 1.898, 1.99], "least_and_most_Bader_charge": [2.49, 2.5]}, "N": {"least_and_most_Bader_charge": [-2.5, -2.03]}, "In": {"ions_by_number_of_neighbours": {"4": 12}, "shortest_mean_longest_bond_Å": [2.08, 2.127, 2.272], "least_and_most_Bader_charge": [1.54, 1.58]}}}}, "gap_on_the_k-mesh,_which_misses_Γ,_in_a_single_domain_and_with_the_walls_eV": {"r²SCAN+rVV10": [3.57, 3.53], "HSE06": [4.35, 4.31]}, "structure_in_r²SCAN+rVV10": {"about": "The atoms within 2.9 Å of the plane where the domains were joined, in Å.", "cell": [[10.324, 0.0, 0.0], [0.0, 9.622, 0.0], [-0.042, 1.562, 25.044]], "atoms": ["Al -0.410 6.354 -1.824", "N 2.955 6.566 -1.817", "Al -0.335 -0.018 -1.905", "N 2.627 -0.033 -1.850", "Al -0.380 3.303 -1.859", "N 2.973 3.065 -1.958", "Al 4.834 6.379 -1.824", "N 8.036 6.216 -1.920", "In 4.762 0.019 -1.791", "N 8.098 0.160 -1.945", "Al 4.858 3.207 -1.868", "N 8.029 3.244 -1.885", "Al 2.137 8.007 -0.973", "N 0.154 7.991 -0.948", "Al 2.166 1.616 -1.084", "N 0.253 1.643 -1.222", "In 2.368 4.773 -0.896", "N 0.154 4.822 -0.851", "In 7.520 8.023 -0.967", "N 5.356 7.866 -0.839", "Al 7.472 1.671 -0.996", "N 5.573 1.755 -0.922", "Al 7.325 4.740 -0.998", "N 5.363 4.795 -0.979", "Al 0.340 7.969 0.992", "N 2.245 7.886 0.888", "In 0.180 1.614 0.918", "N 2.351 1.759 0.768", "Al 0.388 4.842 1.052", "N 2.295 4.810 1.224", "Al 5.512 8.013 1.025", "N 7.393 8.153 1.138", "Al 5.608 1.638 0.938", "N 7.598 1.618 0.945", "Al 5.443 4.793 0.929", "N 7.348 4.627 0.876", "In 2.923 9.655 1.835", "N -0.331 9.456 1.978", "Al 2.923 3.168 1.839", "N -0.345 3.377 1.945", "Al 2.935 6.440 1.887", "N -0.130 6.417 1.911", "Al 8.071 9.677 1.915", "N 5.054 9.671 1.847", "Al 8.112 3.214 1.834", "N 4.817 3.176 1.682", "In 8.087 6.325 1.861", "N 4.875 6.415 1.858"]}, "run_times": ["r²SCAN+rVV10 relaxation of the unit cell, with starts or steps proposed by the learned potential PET-MAD, and its Berry phases (4 atoms): 26 s on 8 vCPUs (AMD EPYC).", "r²SCAN+rVV10 relaxations and elastic bands of a clean wall in the DFT code, with starts or steps proposed by the learned potential PET-MAD (36 atoms): 259 s on 8 vCPUs (AMD EPYC).", "r²SCAN+rVV10 single points, with a search for lower electronic states (36 atoms): 39 s on 8 vCPUs (AMD EPYC).", "r²SCAN+rVV10 relaxations of the alloy's two single domains, in the DFT code, with starts or steps proposed by the learned potential PET-MAD (216 atoms): 280 s on 16 vCPUs (AMD EPYC).", "r²SCAN+rVV10 relaxations of the alloy with the wall at one place, in the DFT code, with starts or steps proposed by the learned potential PET-MAD, 5 runs (216 atoms): 202 to 274 s each on 16 vCPUs (AMD EPYC).", "r²SCAN+rVV10 elastic bands of one step of the wall, in the DFT code, with starts or steps proposed by the learned potential PET-MAD, 3 runs (216 atoms): 1,467 to 2,722 s each on 16 vCPUs (AMD EPYC).", "r²SCAN+rVV10 single points, with a search for lower electronic states (216 atoms): 594 s on 16 vCPUs (AMD EPYC).", "r²SCAN relaxation of the unit cell, with starts or steps proposed by the learned potential PET-MAD, and its Berry phases (4 atoms): 22 s on 8 vCPUs (AMD EPYC).", "r²SCAN single points, with a search for lower electronic states (216 atoms): 464 s on 16 vCPUs (AMD EPYC).", "PBEsol relaxation of the unit cell, with starts or steps proposed by the learned potential PET-MAD, and its Berry phases (4 atoms): 20 s on 8 vCPUs (AMD EPYC).", "PBEsol single points, with a search for lower electronic states (216 atoms): 272 s on 16 vCPUs (AMD EPYC).", "LDA relaxation of the unit cell, with starts or steps proposed by the learned potential PET-MAD, and its Berry phases (4 atoms): 17 s on 8 vCPUs (AMD EPYC).", "LDA single points, with a search for lower electronic states (216 atoms): 299 s on 16 vCPUs (AMD EPYC).", "HSE06 relaxation of the unit cell, with starts or steps proposed by the learned potential PET-MAD (4 atoms): 19 s on 8 vCPUs (AMD EPYC).", "HSE06 single points, with a search for lower electronic states (216 atoms): 153 s on one H200."]}